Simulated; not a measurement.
{"formula": "Hf6RhIr5", "space_group": "C2/m", "property": "electric field gradients and quadrupole couplings", "method": {"name": "r²SCAN", "program": "dft", "known_error": "These runs use's own PAW data, which differ from the ground state's."}, "notes": ["The gradients are for atoms at rest. Vzz is the tensor's principal value of largest size. A coupling is the size of eQVzz/h, for the isotope's tabulated quadrupole moment Q (Stone, IAEA, INDC(NDS)-0833, 2021). A site's number counts its element's sites in the structure's order.", "Spin–orbit coupling is left out, which can move the gradients at and beside Hf and Ir. In our tests it moved some heavy elements' by next to nothing, and Bi's in Bi₂Se₃ by over half."], "caution": "Some of these results are doubtful; see the notes after them.", "values": {"sites": {"Hf1": {"Vzz_1e21_V_per_m2": -6.81, "asymmetry": 0.38, "isotope": "177Hf", "quadrupole_coupling_size_MHz": 555, "highest_NQR_line_MHz": 117}, "Hf2": {"Vzz_1e21_V_per_m2": -7.29, "asymmetry": 0.22, "isotope": "177Hf", "quadrupole_coupling_size_MHz": 594, "highest_NQR_line_MHz": 127}, "Hf3": {"Vzz_1e21_V_per_m2": -10.2, "asymmetry": 0.5, "isotope": "177Hf", "quadrupole_coupling_size_MHz": 833, "highest_NQR_line_MHz": 174}, "Rh": {"Vzz_1e21_V_per_m2": -10.5, "asymmetry": 0.19}, "Ir1": {"Vzz_1e21_V_per_m2": -18.3, "asymmetry": 0.35, "Vzz_axis": "at 90° to its shortest bond (to Hf)", "isotope": "191Ir", "quadrupole_coupling_size_MHz": 361, "highest_NQR_line_MHz": 184}, "Ir2": {"Vzz_1e21_V_per_m2": 20.1, "asymmetry": 0.04, "Vzz_axis": "along c", "isotope": "191Ir", "quadrupole_coupling_size_MHz": 396, "highest_NQR_line_MHz": 198}, "Ir3": {"Vzz_1e21_V_per_m2": 17.6, "asymmetry": 0.08, "Vzz_axis": "along c", "isotope": "191Ir", "quadrupole_coupling_size_MHz": 347, "highest_NQR_line_MHz": 174}}}, "structure": {"cell": {"a": 15.476, "b": 4.386, "c": 6.437, "beta": 102.03}, "sites": [["Hf", "4i", 0.1764, 0, 0.3391], ["Hf", "4i", 0.1757, 0, 0.8371], ["Hf", "4i", 0.5002, 0, 0.2495], ["Rh", "2a", 0, 0, 0], ["Ir", "2c", 0, 0, 0.5], ["Ir", "4i", 0.356, 0, 0.4279], ["Ir", "4i", 0.3556, 0, 0.9278]], "relaxed_in": "r²SCAN", "starting_structure": "a guess, made by putting other elements into another crystal's structure, and relaxing or resizing it with learned potentials"}, "ground_state": {"method": "r²SCAN", "program": "dft", "energy_above_hull_meV_per_atom": 3, "magnetic_order": "none"}, "notes_on_the_results": {"notes": ["By Löwdin's projections in the DFT code, Ir1's d orbitals hold 8.02 electrons, and dxy + dx²−y² − (dxz + dyz)/2 − dz² is −0.05, with z along the axis of Vzz; Ir2's d orbitals hold 8.00 electrons, and dxy + dx²−y² − (dxz + dyz)/2 − dz² is +0.02, with z along the axis of Vzz; Ir3's d orbitals hold 8.01 electrons, and dxy + dx²−y² − (dxz + dyz)/2 − dz² is +0.03, with z along the axis of Vzz. These counts move charge from anions to cations, so they compare only between sites with like neighbours, and to about 0.03 electron. A positive imbalance makes Vzz more positive, but uneven p orbitals, which aren't counted, often outweigh it.", "The gradient at Ir1, Ir2 and Ir3 is less sure than the known error says.", "At Hf1, Hf2, Hf3 and Rh, a coarser mesh of k-points may change the gradient by up to a quarter, or by 0.04 × 10²¹ V/m² where it is small."]}, "run_times": {"this_property": ["r²SCAN single point with electric field gradients (12 atoms, 1,024 k-points): 41 s on 16 vCPUs (Intel Xeon).", "r²SCAN single point with electric field gradients on a coarser k-mesh as a check (12 atoms, 450 k-points): 1.8 min on 4 vCPUs (Intel Xeon).", "r²SCAN single point (12 atoms, 450 k-points): 48 s on 16 vCPUs (Intel Xeon).", "Together these used 31 vCPU-minutes."]}}